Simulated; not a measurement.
{"formula": "Ba2ZnNbO6", "space_group": "Fm-3m", "property": "magnetic ground state among collinear orders", "method": {"name": "r²SCAN", "program": "dft", "known_error": "On oxides and halides that come out as metals without a U in our tests, it told rightly whether a magnet has a net moment or is an antiferromagnet in 25 of 44, and gave moments to 32 of 38 that have no magnetic order. Its competing phases and elements may have used any of our builds. Put on one zero, their energies agreed within 0.13 meV per atom in nine of ten, but about one magnetic run in fifty ended in another state."}, "notes": ["The moments are spins alone, and a site's is that within a sphere whose radius is about 0.4 of its atom's shortest bond.", "r²SCAN can give a metal moments that are too large, or that the real one lacks, and can choose the wrong order."], "caution": "Some of these results are doubtful; see the notes after them.", "structure": {"cell": {"a": 8.158}, "sites": [["Ba", "8c", 0.25, 0.25, 0.25], ["Zn", "4a", 0, 0, 0], ["Nb", "4b", 0.5, 0.5, 0.5], ["O", "24e", 0.2563, 0, 0]], "relaxed_in": "r²SCAN", "starting_structure": "a calculated one from the Alexandria database"}, "values": {"magnetic_order": "ferromagnetic", "kind_of_order_is_decided_in_this_method": true, "net_moment_μB_per_formula_unit": 1.0, "magnetisation_T": 0.086, "site_moments_μB": {"Zn": 0.09, "O": 0.16}, "spin_polarisation_at_fermi_level_percent": -91, "whole_band_gap_of_the_insulating_spin_eV": 4.16, "list_of_orders": [{"order": "parallel spins", "energy_meV_per_magnetic_atom": 0}, {"order": "no moments", "energy_meV_per_magnetic_atom": 2.0}]}, "ground_state": {"method": "r²SCAN", "program": "dft", "energy_above_hull_meV_per_atom": 84}, "notes_on_the_results": {"notes": ["By their coarse meshes of k-points, the list's energies can be several meV off.", "The polarisation is averaged over about 0.1 eV, and is negative since it favours the minority spin.", "This is the lowest state found from ten collinear starts. The list's distances and energies, per Zn, are from rougher runs with fewer k-points, on the structure relaxed from parallel spins. With the full k-points, and relaxed only where that promised a gain, the best other state lies 29 meV per Zn higher.", "It is a half-metal, with its gap in the majority spin. The polarisation's average reaches an edge of that gap, so the polarisation isn't a half-metal's 100% in the other spin, and the crystal may only be near one. The crystal's carriers and moments are those of holes in its anions' p bands. A functional without exact exchange spreads such holes too far, and so can a hybrid on the same symmetric structure. A real crystal would probably trap them, on single anions or in bonds between two, and not be a magnetic metal."]}}